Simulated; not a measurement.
{"formula": "Zr3CoAl3Si2", "space_group": "P-62m", "property": "plasma frequency and Fermi velocity", "method": {"name": "r²SCAN", "program": "The DFT code and BoltzTraP2 26.3.1", "known_error": "In our tests on 28 metals, its plasma frequencies missed the measured ones by 13% in the median and were mostly too high, most of all in the magnets Fe and FeSn, at 1.7 and 2.6 times the measured."}, "notes": ["BoltzTraP2 interpolated the bands from 126 irreducible k-points. The sums over the Fermi surface are at 300 K, without spin–orbit coupling. The plasma frequency is Drude's, unscreened. All electrons are taken to have one mean free path λ, which isn't calculated. Correlations that make electrons heavier are left out.", "These are the figures of the magnetic order that is given, and can change much with that order.", "The remaining notes are on the crystal's structure and ground state.", "r²SCAN puts the magnetic metals Cr, Fe and Co too low in energy beside many of their compounds, so one that has been made can seem unstable, most of all where that element is among its competing phases.", "r²SCAN can give a metal moments that are too large, or that the real one lacks, and can choose the wrong order."], "values": {"plasma_frequency_eV": 2.86, "rms_fermi_velocity_1e5_m_per_s": 3.47, "resistivity_times_mean_free_path_1e-16_ohm_m2": 23.1, "lowest_plasma_frequency_eV": 2.69, "highest_plasma_frequency_eV": 2.94, "resistivity_times_mean_free_path_along_best_axis_1e-16_ohm_m2": 22.9, "resistivity_times_mean_free_path_along_worst_axis_1e-16_ohm_m2": 23.7, "spin_polarisation_of_current_percent": -20}, "structure": {"cell": {"a": 6.643, "c": 3.872}, "sites": [["Zr", "3f", 0.3953, 0, 0], ["Co", "1a", 0, 0, 0], ["Al", "3g", 0.7618, 0, 0.5], ["Si", "2d", "1/3", "2/3", 0.5]], "relaxed_in": "r²SCAN", "starting_structure": "a calculated one from the Alexandria database"}, "ground_state": {"method": "r²SCAN", "program": "dft", "energy_above_hull_meV_per_atom": 47, "magnetic_order": "ferromagnetic"}, "notes_on_the_results": {"notes": ["The plasma frequency is 2.94 eV in the ab plane and 2.69 along c, with a root mean square of 2.86.", "The resistivity times λ is 22.9 × 10⁻¹⁶ Ω m² in the ab plane and 23.7 along c, with a harmonic mean of 23.1.", "The mean plasma frequency is 1.81 eV for the majority spin and 2.21 eV for the minority spin, which add in squares. In these sums the two spins have 0.21 and 0.22 states per eV and atom, with root-mean-square velocities of 3.14 and 3.75 × 10⁵ m/s. With one relaxation time, the current's spin polarisation is 20%, in favour of the minority spin."]}, "run_times": {"this_property": ["r²SCAN single point with band energies, 3 runs (9 atoms, 832 k-points, spin-polarised): from 13 s (bands at 56 k-points) to 28 s (bands at 320 k-points) on 16 vCPUs (AMD EPYC), summing to 56 s.", "BoltzTraP2, band interpolation and Boltzmann transport, 2 runs (9 atoms, 9 bands): 6 s (56 irreducible k-points) and 6 s (126 irreducible k-points) on 4 vCPUs (AMD EPYC).", "Together these used 16 vCPU-minutes."]}}